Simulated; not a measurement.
{"formula": "Cs2Rb2CdSb2", "space_group": "R-3m", "property": "electric field gradients and quadrupole couplings", "method": {"name": "r²SCAN+rVV10", "program": "dft", "known_error": "In our tests on 74 crystals, 83 quadrupole couplings of various elements lay typically 10% from the measured ones, and within 25% four times in five, though small ones can be far off."}, "notes": ["The gradients are for atoms at rest. Vzz is the tensor's principal value of largest size. A coupling is the size of eQVzz/h, for the isotope's tabulated quadrupole moment Q (Stone, IAEA, INDC(NDS)-0833, 2021).", "Spin–orbit coupling is left out, which can move the gradients at and beside Sb. In our tests it moved some heavy elements' by next to nothing, and Bi's in Bi₂Se₃ by over half.", "The remaining notes are on the crystal's structure and ground state.", "Without spin–orbit coupling, a narrow gap in r²SCAN+rVV10 of a compound of Sb, Te, Hg or Tl can be too wide as well as too narrow."], "values": {"sites": {"Cs": {"Vzz_1e21_V_per_m2": 0.55, "asymmetry": 0.0, "isotope": "133Cs", "quadrupole_coupling_size_MHz": 0.045, "highest_NQR_line_MHz": 0.01}, "Rb": {"Vzz_1e21_V_per_m2": 5.85, "asymmetry": 0.0, "isotope": "87Rb", "quadrupole_coupling_size_MHz": 18.9, "highest_NQR_line_MHz": 9.44}, "Cd": {"Vzz_1e21_V_per_m2": -27.7, "asymmetry": 0.0}, "Sb": {"Vzz_1e21_V_per_m2": 15.9, "asymmetry": 0.0, "Vzz_axis": "along c (towards a neighbouring Cd)", "isotope": "121Sb", "quadrupole_coupling_size_MHz": 209, "highest_NQR_line_MHz": 62.7}}}, "structure": {"cell": {"a": 6.315, "c": 31.448}, "sites": [["Cs", "6c", 0, 0, 0.206], ["Rb", "6c", 0, 0, 0.381], ["Cd", "3a", 0, 0, 0], ["Sb", "6c", 0, 0, 0.0842]], "relaxed_in": "r²SCAN+rVV10", "starting_structure": "a calculated one from the Open Quantum Materials Database"}, "ground_state": {"method": "r²SCAN+rVV10", "program": "dft", "energy_above_hull_meV_per_atom": 7, "magnetic_order": "none"}, "notes_on_the_results": {"notes": ["By Löwdin's projections, Sb's p orbital along the axis of Vzz holds 1.31 electrons, and the two across it 1.52 each on average. These counts move charge from anions to cations, so they compare only between sites with like neighbours, and to about 0.03 electron. In our tests such counts followed large changes of a gradient, but not always those of about 10%."]}, "run_times": {"this_property": ["r²SCAN+rVV10 single point with electric field gradients (7 atoms, 108 k-points): 25 s on 4 vCPUs (Intel Xeon).", "r²SCAN+rVV10 single point (7 atoms, 108 k-points): 31 s on 4 vCPUs (Intel Xeon).", "Together these used 3.7 vCPU-minutes."]}}